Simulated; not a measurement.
{"material": "amorphous Zr₆₇Ti₃₃ oxide", "family": "amorphous high-κ oxides", "design": {"base": "Zr", "second": "Ti", "second_percent": 33, "third": null, "third_percent": 0, "fourth": null, "fourth_percent": 0, "nitrogen": 0}, "nominal_atomic_percent": {"O": 66.67, "Ti": 11.0, "Zr": 22.33}, "method": "One cell of this glass, which learned potentials quenched from the melt and DFT then relaxed. One cell's values scatter about the glass's. Springs kept the hot anions from pairing. So fast a quench leaves more disorder than a real glass has, and the composition may really crystallise or unmix. VASP then calculated the cells in r²SCAN+rVV10 at one k-point, without spin. A cell counts as relaxed if no force is over 0.15 eV/Å. A learned potential proposes how the ions follow a strain or a field, and directions in which it slides are pinned. That can leave one cell's modulus a fifth too high. The moduli are Voigt's averages, an upper bound. Neighbours are counted within 1.32 times the cation's usual distance to its three nearest anions, and their means are over the cations. The mean bond length averages each kind of bond's median. The formation energy is from the elements' crystals and molecules, whose runs had their own cutoff and k-meshes, with no correction. The electrons' responses are plain r²SCAN's. The spectrum is of independent electrons on a finer mesh, with the empty bands raised by HSE06's shift. Tauc's line is fitted where α is 30,000 to 200,000 per cm, and no gap is given where it ends well below the cells' lowest transitions. The index is at 633 nm, from ε∞ in a finite field, with that spectrum's dispersion.", "check_against_measurements": {"summary": "Against measurements on dense films and bulk glasses of oxides and oxynitrides, this method's mean error, and its root-mean-square error in a change, were: density 1% low and 5% (45 cases); Young's modulus 18% low and 21% (29 cases); index 1% high and 3% (34 cases); dielectric constant κ 3% low and 37% (76 cases); Tauc gap 13% low and 23% (31 cases, and 1 with no value). Over amorphous materials of all sorts, they were 1% high and 2% for 50 bond lengths, and 1% high and 13% for 53 coordination numbers. No formation energy or thermal conductivity was compared.", "properties": {"density": {"bar": "met", "least_change_taken_as_resolved": "12%"}, "Young's modulus": {"bar": "missed, with an error in a change of 21% (23% among films), against a bar of 11% and 64% for predicting no change", "least_change_taken_as_resolved": "26%"}, "refractive index": {"bar": "missed, with an error in a change of 4.1% among films, against a bar of 3.5% and 19% for predicting no change", "least_change_taken_as_resolved": "7%"}, "dielectric constant κ": {"bar": "missed, with an error in a change of 37% (45% among films), against a bar of 15% and 90% for predicting no change", "least_change_taken_as_resolved": "57%"}, "Tauc gap": {"bar": "missed, with an error in a change of 23%, against a bar of 9% and 39% for predicting no change", "least_change_taken_as_resolved": "26%"}, "mean bond length": {"bar": "missed, with an error in a change of 2.7% among films, against a bar of 2% and 22% for predicting no change", "least_change_taken_as_resolved": "4%"}, "mean coordination number": {"bar": "missed, with an error in a change of 13% (15% among films), against a bar of 10% and 69% for predicting no change", "least_change_taken_as_resolved": "17%"}}}, "known_limit": "In the comparison with measurements, five of nine films with much La or Zr had a calculated κ of 1.6 to 1.8 times the measured one, though two of LaLuO₃ had a third too little. So a rise in κ that comes from adding either may not be real.", "atoms_in_the_cell": {"O": 68, "Ti": 11, "Zr": 23}, "density_g_per_cm3": 5.0, "youngs_modulus_gpa": 110.555, "mean_coordination": 6.235, "mean_bond_length_angstrom": 2.079, "formation_energy_ev_per_atom": -3.538, "static_dielectric_constant": 25.328, "refractive_index": 2.247, "tauc_gap_ev": 4.424, "bulk_modulus_gpa": 102.741, "shear_modulus_gpa": 41.856, "electronic_dielectric_constant": 4.84, "hse06_gap_between_levels_at_gamma_ev": 4.335, "failures": [], "structure_from_the_learned_potential": {"cubic_cell_side_angstrom": 10.732, "positions_angstrom": {"O": [[4.568, 9.913, 4.451], [8.757, 7.332, 1.927], [2.345, 8.083, 1.658], [4.345, 6.886, 0.902], [3.51, 3.451, 8.236], [3.789, 7.48, 4.909], [5.175, 1.417, 8.792], [0.463, 1.635, 6.629], [7.186, 8.838, 5.158], [4.139, 9.679, 2.026], [6.826, 0.882, 4.664], [7.567, 7.214, 10.15], [3.162, 6.303, 7.327], [8.876, 6.854, 7.54], [9.57, 9.664, 7.258], [1.529, 10.235, 4.199], [5.852, 3.295, 6.511], [5.376, 3.138, 10.555], [0.958, 3.549, 8.732], [5.309, 8.39, 10.081], [7.036, 8.661, 7.589], [7.511, 10.355, 9.354], [8.305, 2.038, 10.433], [9.706, 4.063, 7.143], [7.649, 5.167, 5.665], [5.895, 0.327, 0.513], [4.147, 8.906, 7.648], [1.789, 4.145, 6.465], [1.482, 4.517, 2.431], [9.494, 0.0, 4.67], [1.661, 10.245, 7.829], [4.026, 4.484, 1.96], [5.318, 5.581, 9.118], [1.623, 7.037, 3.733], [10.672, 2.843, 0.497], [9.372, 9.562, 0.055], [1.132, 2.753, 4.239], [0.175, 5.246, 4.891], [10.499, 8.784, 2.724], [9.616, 1.071, 2.271], [1.34, 8.275, 6.169], [5.866, 10.624, 6.797], [8.928, 7.244, 4.542], [3.209, 1.261, 6.621], [6.184, 4.032, 3.665], [0.364, 6.523, 1.235], [2.437, 5.393, 10.16], [5.912, 6.733, 6.221], [7.101, 1.886, 2.263], [0.227, 1.131, 9.389], [6.039, 6.958, 3.387], [9.439, 4.822, 2.271], [7.258, 10.024, 2.449], [0.908, 6.279, 7.893], [8.25, 1.691, 6.835], [4.321, 1.822, 4.113], [2.052, 8.337, 9.99], [0.957, 10.399, 1.192], [2.636, 1.826, 10.204], [10.074, 7.293, 9.76], [9.582, 4.727, 9.787], [4.39, 1.935, 1.759], [7.561, 3.744, 8.384], [6.886, 5.241, 0.829], [3.806, 10.337, 10.076], [3.483, 4.78, 4.58], [1.67, 1.905, 2.081], [9.209, 2.852, 4.318]], "Ti": [[5.808, 6.566, 10.483], [1.095, 1.39, 0.357], [2.325, 4.84, 8.445], [8.363, 1.404, 3.731], [3.723, 8.779, 0.392], [7.851, 3.493, 6.637], [4.484, 1.439, 10.61], [10.049, 5.655, 8.248], [0.356, 3.4, 5.744], [7.798, 6.942, 6.066], [0.141, 10.464, 2.95]], "Zr": [[2.095, 6.046, 5.515], [5.392, 5.51, 4.634], [4.972, 1.535, 5.956], [9.688, 2.73, 9.229], [7.544, 8.184, 3.215], [2.296, 8.184, 7.96], [2.51, 5.905, 1.309], [8.599, 8.601, 8.997], [5.98, 3.649, 1.753], [5.218, 8.645, 5.96], [10.405, 6.466, 3.298], [5.434, 0.425, 2.822], [0.373, 8.445, 0.526], [5.512, 3.634, 8.63], [5.541, 10.059, 8.853], [0.537, 10.232, 6.213], [7.924, 10.472, 6.329], [7.954, 0.34, 0.578], [10.63, 3.193, 2.539], [8.88, 5.94, 0.522], [3.009, 3.099, 3.115], [2.917, 8.786, 3.569], [1.976, 1.756, 8.106]]}}, "structure_relaxed_by_dft": {"cubic_cell_side_angstrom": 10.723, "positions_angstrom": {"O": [[4.597, 9.843, 4.418], [8.815, 7.373, 1.943], [2.334, 8.081, 1.628], [4.346, 6.887, 0.948], [3.492, 3.481, 8.19], [3.793, 7.425, 4.925], [5.151, 1.442, 8.754], [0.425, 1.654, 6.611], [7.204, 8.825, 5.202], [4.117, 9.666, 2.013], [6.802, 0.903, 4.697], [7.537, 7.218, 10.174], [3.13, 6.294, 7.301], [8.855, 6.863, 7.541], [9.558, 9.634, 7.302], [1.579, 10.244, 4.163], [5.828, 3.388, 6.485], [5.385, 3.114, 10.565], [0.939, 3.57, 8.748], [5.271, 8.393, 10.077], [6.976, 8.684, 7.632], [7.497, 10.376, 9.336], [8.318, 2.031, 10.416], [9.681, 4.084, 7.169], [7.691, 5.163, 5.625], [5.882, 0.315, 0.492], [4.123, 8.898, 7.63], [1.735, 4.148, 6.486], [1.501, 4.398, 2.361], [9.393, 0.022, 4.834], [1.642, 10.257, 7.756], [4.045, 4.449, 2.004], [5.272, 5.585, 9.149], [1.694, 6.943, 3.653], [10.664, 2.846, 0.5], [9.36, 9.56, 0.048], [1.145, 2.762, 4.247], [0.169, 5.223, 4.841], [10.638, 8.883, 2.636], [9.622, 1.007, 2.293], [1.3, 8.265, 6.091], [5.823, 10.62, 6.787], [8.983, 7.288, 4.544], [3.197, 1.298, 6.554], [6.238, 4.015, 3.674], [0.386, 6.481, 1.233], [2.462, 5.369, 10.187], [5.948, 6.707, 6.257], [7.09, 1.847, 2.257], [0.231, 1.142, 9.343], [6.1, 6.919, 3.477], [9.437, 4.825, 2.291], [7.248, 10.018, 2.472], [0.908, 6.326, 7.957], [8.209, 1.728, 6.931], [4.339, 1.801, 4.106], [2.039, 8.317, 9.94], [1.058, 10.38, 0.967], [2.65, 1.904, 10.156], [10.032, 7.255, 9.77], [9.518, 4.726, 9.8], [4.32, 1.892, 1.743], [7.521, 3.804, 8.397], [6.868, 5.244, 0.864], [3.767, 10.355, 10.06], [3.492, 4.696, 4.598], [1.548, 1.71, 2.151], [9.215, 2.797, 4.316]], "Ti": [[5.787, 6.578, 10.501], [1.109, 1.444, 0.256], [2.31, 4.863, 8.463], [8.361, 1.323, 3.776], [3.686, 8.777, 0.377], [7.838, 3.528, 6.666], [4.477, 1.42, 10.601], [10.038, 5.706, 8.308], [0.313, 3.421, 5.725], [7.821, 6.932, 6.044], [0.404, 10.595, 2.712]], "Zr": [[2.133, 5.994, 5.484], [5.418, 5.433, 4.698], [4.993, 1.574, 5.963], [9.665, 2.753, 9.183], [7.56, 8.188, 3.245], [2.257, 8.211, 7.909], [2.519, 5.883, 1.35], [8.569, 8.608, 9.001], [5.985, 3.633, 1.769], [5.226, 8.609, 5.969], [10.425, 6.49, 3.279], [5.412, 0.405, 2.818], [0.363, 8.415, 0.511], [5.474, 3.648, 8.647], [5.523, 10.056, 8.843], [0.481, 10.217, 6.136], [7.906, 10.484, 6.404], [7.951, 0.347, 0.583], [10.587, 3.168, 2.555], [8.849, 5.934, 0.557], [2.981, 3.03, 3.106], [2.932, 8.744, 3.57], [1.969, 1.775, 8.033]]}}, "run_times": ["melt and quench on the learned potential PET-MAD-S 1.6 (with VASP's single points, to correct its pressure), 6 runs (99 to 102 atoms): 5,709 to 6,135 s each on 4 vCPUs (Intel Xeon).", "r²SCAN+rVV10 relaxation in VASP, 6 runs (99 to 102 atoms): 321 to 2,216 s each on 16 vCPUs (AMD EPYC, Intel Xeon).", "r²SCAN response to a field in VASP, 4 runs (99 to 102 atoms): 1,593 to 2,811 s each on 16 vCPUs (AMD EPYC).", "r²SCAN+rVV10 force constants in VASP, 4 runs (99 to 102 atoms): 586 to 987 s each on 16 vCPUs (AMD EPYC, Intel Xeon).", "r²SCAN+rVV10 elastic constants in VASP, 6 runs (99 to 102 atoms): 744 to 1,284 s each on 16 vCPUs (AMD EPYC, Intel Xeon).", "HSE06 levels in VASP, 4 runs (99 to 102 atoms): 198 to 306 s each on 16 vCPUs (AMD EPYC).", "r²SCAN optical spectrum in VASP, 4 runs (99 to 102 atoms): 646 to 1,242 s each on 16 vCPUs (AMD EPYC)."]}